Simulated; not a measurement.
{"formula": "Ca2Mn2P2N", "space_group": "C2/m", "property": "magnetic moments under pressure", "method": {"name": "r²SCAN, from cells of slightly less and more volume with the shape and atoms relaxed, at 0 K", "program": "dft", "known_error": "In our tests of r²SCAN on three strongly magnetic metals, the net moment's fall with pressure was within 12% of the measured one in two of them, but three times too small in YFe₂, and in 29 crystals whose d ln m/d ln V was 1 or more, another meta-GGA found no magnetic order in half, and typically differed by a factor of two in the rest."}, "notes": ["The remaining notes are on the crystal's structure and ground state.", "r²SCAN can give a metal moments that are too large, or that the real one lacks, and can choose the wrong order."], "structure": {"cell": {"a": 11.192, "b": 3.704, "c": 6.81, "beta": 122.34}, "sites": [["Ca", "4i", 0.4434, 0, 0.7042], ["Mn", "4i", 0.1859, 0, 0.0707], ["P", "4i", 0.1802, 0, 0.7128], ["N", "2a", 0, 0, 0]], "relaxed_in": "r²SCAN", "starting_structure": "a guess, made by putting other elements into a known structure and scaling its cell"}, "values": {"log_moment_slope_with_log_volume": 0.88, "hydrostatic_bulk_modulus_GPa": 70.2}, "ground_state": {"method": "r²SCAN", "program": "dft", "energy_above_hull_meV_per_atom": 3, "magnetic_order": "antiferromagnetic"}, "notes_on_the_results": {"notes": ["With 2% less and more volume (steps of 0.02 in ln V), and the shape and atoms relaxed, in the same magnetic order, the pressure changes by +1.46 and −1.35 GPa, which is a bulk modulus of 70.2 GPa. Each 1% of volume changes a by 0.36%, b by 0.28% and c by 0.35%, and the angles too.", "The integral of the spin density's size, which is 1.07 μB per atom, changes by −1.82% when squeezed and by +1.69% when stretched, so d ln m/d ln V is 0.88."]}, "run_times": {"this_property": ["r²SCAN relaxation in a fixed cell, 7 runs (14 atoms, 432 k-points, spin-polarised): from 29 s (1 step) to 69 s (4 steps) on 16 vCPUs, summing to 5.7 min."]}}